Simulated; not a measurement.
{"series": "Capture at the levels of Sb_Hf in hafnon, HfSiO₄", "what_changes": "the charge", "about": "These values are gathered from the members' own records, and the series may have further members that aren't given here. A pair of members is compared in the methods that have both. The methods disagree on it if two put it in opposite orders, each by more than any stated margin, and it's otherwise too close to tell if one is within that margin. Signs are counted likewise. A percentage is null where the mean size is within the margin. Agreement between methods doesn't show that they're right.", "quantities": [{"quantity": "the level above the valence band, in eV", "methods_and_checks": ["DFT, in supercells of 120 to 224 sites, with the screened hybrid HSE06, r²SCAN with 1/ε∞ of exact exchange (DD-r²SCAN), the middle-range hybrid HISS and plain r²SCAN. Each has its own band edges and its own curves, along the line between the two charges' minima. A small v is a vacancy. HSE06's levels passed their lab check, missing 55 measured ones, mostly in Si, Ge and GaN, by 0.13 eV on average (10% of the gap), while HISS's and r²SCAN's failed it. HSE06's differences within a host missed by 0.14 eV, nearly their own mean size, its only three in oxides were about 0.4 eV too shallow, and no gate oxide or silicon nitride was checked."], "members": [{"member": "(+1/0)", "note": "0 is never the stable charge.", "HSE06": 3.28, "DD-r²SCAN": 4.12, "HISS": 4.02, "r²SCAN": 2.49}, {"member": "(0/-1)", "note": "0 is never the stable charge.", "HSE06": 3.15, "DD-r²SCAN": 3.94, "HISS": 3.77, "r²SCAN": 2.46}, {"member": "(-2/-3)", "note": "-2 is never the stable charge. -3 is never the stable charge. Its own record has further notes.", "HSE06": 6.45, "DD-r²SCAN": 7.51, "HISS": 7.45, "r²SCAN": 5.61}, {"member": "(-3/-4)", "note": "-3 is never the stable charge. -4 is never the stable charge.", "HSE06": 6.71, "DD-r²SCAN": 7.42, "HISS": 7.43, "r²SCAN": 5.83}, {"member": "(-4/-5)", "note": "-4 is never the stable charge. Its own record has further notes. In Sb_Hf(-5), Sb has left its site.", "HSE06": 6.47, "DD-r²SCAN": 7.28, "HISS": 7.21, "r²SCAN": 5.64}], "agreement": {"margin": 0.03, "all methods": {"on_each_member's_sign": {"disagree": 0}, "on_each_pair's_order": {"agree": 7}}, "DD-r²SCAN against HSE06": {"on_each_member's_sign": {"disagree": 0}, "on_each_pair's_order": {"agree": 8}, "mean_difference": 0.842, "mean_absolute_difference_as_percent_of_the_mean_size": 16.2, "mean_absolute_difference_in_changes_between_members_as_percent_of_their_mean_size": 7.3}, "HISS against HSE06": {"on_each_member's_sign": {"disagree": 0}, "on_each_pair's_order": {"agree": 8, "disagree": 0}, "mean_difference": 0.764, "mean_absolute_difference_as_percent_of_the_mean_size": 14.7, "mean_absolute_difference_in_changes_between_members_as_percent_of_their_mean_size": 7.6}, "r²SCAN against HSE06": {"on_each_member's_sign": {"disagree": 0}, "on_each_pair's_order": {"agree": 8, "disagree": 0}, "mean_difference": -0.806, "mean_absolute_difference_as_percent_of_the_mean_size": 15.5, "mean_absolute_difference_in_changes_between_members_as_percent_of_their_mean_size": 4.2}}}, {"quantity": "the mean of the two charges' relaxation energies, in eV", "methods_and_checks": ["DFT, in supercells of 120 to 224 sites, with the screened hybrid HSE06, r²SCAN with 1/ε∞ of exact exchange (DD-r²SCAN), the middle-range hybrid HISS and plain r²SCAN. Each has its own band edges and its own curves, along the line between the two charges' minima. A small v is a vacancy. These missed their lab check: 20 in HSE06, mostly in GaN, were too large by 0.17 eV on average (53% of their mean), as an offset and not a factor, though changes within a host were good to 28%."], "members": [{"member": "(+1/0)", "note": "0 is never the stable charge.", "HSE06": 1.34, "DD-r²SCAN": 1.44, "r²SCAN": 1.24}, {"member": "(0/-1)", "note": "0 is never the stable charge.", "DD-r²SCAN": 1.27, "HISS": 1.31, "r²SCAN": 1.09}, {"member": "(-2/-3)", "note": "-2 is never the stable charge. -3 is never the stable charge. Its own record has further notes.", "HSE06": 2.11, "DD-r²SCAN": 2.26, "HISS": 2.31, "r²SCAN": 1.9}, {"member": "(-3/-4)", "note": "-3 is never the stable charge. -4 is never the stable charge. r²SCAN's rests on an extended curve.", "HSE06": 1.35, "r²SCAN": 1.28}, {"member": "(-4/-5)", "note": "-4 is never the stable charge. Its own record has further notes. In Sb_Hf(-5), Sb has left its site.", "HSE06": 1.26, "DD-r²SCAN": 1.29, "HISS": 1.31, "r²SCAN": 1.21}]}, {"quantity": "the classical barrier to capturing an electron, in eV, where the level is in the gap and the curves give one under 2.5", "methods_and_checks": ["DFT, in supercells of 120 to 224 sites, with the screened hybrid HSE06, r²SCAN with 1/ε∞ of exact exchange (DD-r²SCAN), the middle-range hybrid HISS and plain r²SCAN. Each has its own band edges and its own curves, along the line between the two charges' minima. A small v is a vacancy. These missed their lab check: half of 16 in HSE06 were 0.12 to 2.3 eV where the measured activation energy is under 0.09, so a high one doesn't show that the real capture is slow."], "members": [{"member": "(+1/0)", "note": "0 is never the stable charge. HSE06's, HISS's and r²SCAN's rest on an extended curve."}, {"member": "(0/-1)", "note": "0 is never the stable charge."}, {"member": "(-2/-3)", "note": "-2 is never the stable charge. -3 is never the stable charge. Its own record has further notes."}, {"member": "(-3/-4)", "note": "-3 is never the stable charge. -4 is never the stable charge.", "DD-r²SCAN": 0.01, "HISS": 0.08}, {"member": "(-4/-5)", "note": "-4 is never the stable charge. Its own record has further notes. In Sb_Hf(-5), Sb has left its site.", "HSE06": 0.05, "DD-r²SCAN": 0.0, "HISS": 0.02}]}, {"quantity": "the classical barrier to capturing a hole, in eV, where the level is in the gap and the curves give one under 2.5", "methods_and_checks": ["DFT, in supercells of 120 to 224 sites, with the screened hybrid HSE06, r²SCAN with 1/ε∞ of exact exchange (DD-r²SCAN), the middle-range hybrid HISS and plain r²SCAN. Each has its own band edges and its own curves, along the line between the two charges' minima. A small v is a vacancy. These missed their lab check: half of 16 in HSE06 were 0.12 to 2.3 eV where the measured activation energy is under 0.09, so a high one doesn't show that the real capture is slow."], "members": [{"member": "(+1/0)", "note": "0 is never the stable charge."}, {"member": "(0/-1)", "note": "0 is never the stable charge."}, {"member": "(-2/-3)", "note": "-2 is never the stable charge. -3 is never the stable charge. Its own record has further notes. HSE06's is over 2.5."}, {"member": "(-3/-4)", "note": "-3 is never the stable charge. -4 is never the stable charge. HSE06's is over 2.5."}, {"member": "(-4/-5)", "note": "-4 is never the stable charge. Its own record has further notes. In Sb_Hf(-5), Sb has left its site. HSE06's is over 2.5."}]}]}